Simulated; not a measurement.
{"material": "Ni(111) on GaN(10−10) (wurtzite structure)", "family": "metal films on ceramics with which they would react", "design": {"metal": "Ni(111)", "substrate": "GaN(10-10)"}, "interface": "Ni(111) on GaN(10−10) (wurtzite structure)", "metal_structure": "fcc", "model": "A clean film on a clean face, at 0 K. It is strained to a common cell with at least six of its atoms to a layer, and never to a smaller one or a multiple of that, even where the two lattices match, so it usually meets the face at many different sites. The work of adhesion is the work to part them, or twice the metal's surface energy if that is less. The contact angle follows from it by the Young–Dupré equation.", "method": "r²SCAN+rVV10 with PAW at 450 eV, in the DFT code. The learned potential PET-MAD searched for the face's reconstruction and the film's placing, and DFT relaxed the lowest that it found, with the ceramic's lower half held and the film's outer layers rigid. There is no dipole correction. Each material's crystal and surface energy, and an insulator's band edges, were calculated once beforehand, and aren't among this design's timed runs.", "check_against_measurements": {"summary": "This method failed its check. On 45 pairs that would react, changes in the work of adhesion were 1.3 J/m² from those of liquid drops, mostly read at second hand, where 0.45 was allowed and predicting none gives 0.94. Under half of the large changes had the right sign. The drops' works were divided by 0.78, for temperature. A real drop lies on the products of its reaction, while this film lies on the unreacted crystal. The angle was not scored, and the height and any barrier are unchecked.", "properties": {}}, "warnings": ["The pair was screened for reactions by a potential with no spin, which can miss this metal's."], "work_of_adhesion_J_per_m2": 2.42, "work_to_part_J_per_m2": 2.42, "work_to_part_before_sides_relax_J_per_m2": 3.17, "work_to_part_by_PET_MAD_J_per_m2": 2.19, "given_back_as_sides_relax_J_per_m2": {"film": 0.2, "ceramic": 0.55}, "contact_angle_degrees": 91, "metal_surface_energy_J_per_m2": 2.47, "ceramic_surface_energy_mean_of_both_faces_J_per_m2": 2.07, "first_layer_above_highest_ceramic_atom_angstrom": 1.92, "first_layer_to_nearest_ceramic_atom": {"Ni–Ga": {"least_angstrom": 2.3, "mean_angstrom": 2.66, "film_atoms": 16, "film_atoms_near_the_least": 8, "near_means_within_angstrom": 0.35}, "Ni–N": {"least_angstrom": 1.96, "mean_angstrom": 2.61, "film_atoms": 16, "film_atoms_near_the_least": 6, "near_means_within_angstrom": 0.35}}, "in_the_top_angstrom_of_a_cell_of_the_bare_face": "2 N and 2 Ga", "area_angstrom2": 82.1, "film_principal_strains": [0.0228, -0.0352], "angle_as_laid_between_film_shortest_in_plane_bond_and_face_shortest_repeat_degrees": 7.7, "k_mesh": [4, 3, 1], "electron_barrier_with_HSE06_edges_eV": 1.55, "ceramic_HSE06_gap_on_its_mesh_eV": 3.25, "barrier_range_over_the_middle_atoms_eV": 0.47, "barrier_definition": "The bulk's HSE06 conduction edge, lined up on the electrostatic potential at the slab's middle atoms, less the slab's r²SCAN+rVV10 Fermi level. The range is the span of those atoms' line-ups. That span is between single sites of a thin, relaxed slab, and isn't the mean's error. In 173 test designs the innermost atoms alone moved the mean by at most about 0.25 eV.", "bulk_HSE06_and_r2SCAN_edges_seconds_on_16_CPUs": 12, "structure_relaxed_by_PET_MAD": {"cell_angstrom": [[-6.352, 5.173, 0.0], [-3.176, -10.345, 0.0], [0.0, 0.0, 25.437]], "elements": ["Ga", "Ga", "Ga", "Ga", "Ga", "N", "N", "N", "N", "N", "Ga", "Ga", "Ga", "Ga", "Ga", "N", "N", "N", "N", "N", "Ga", "Ga", "Ga", "Ga", "Ga", "N", "N", "N", "N", "N", "Ga", "Ga", "Ga", "Ga", "Ga", "N", "N", "N", "N", "N", "Ga", "Ga", "Ga", "Ga", "Ga", "N", "N", "N", "N", "N", "Ga", "Ga", "Ga", "Ga", "Ga", "N", "N", "N", "N", "N", "Ni", "Ni", "Ni", "Ni", "Ni", "Ni", "Ni", "Ni", "Ni", "Ni", "Ni", "Ni", "Ni", "Ni", "Ni", "Ni", "Ni", "Ni", "Ni", "Ni", "Ni", "Ni", "Ni", "Ni", "Ni", "Ni", "Ni", "Ni", "Ni", "Ni", "Ni", "Ni", "Ni", "Ni", "Ni", "Ni", "Ni", "Ni", "Ni", "Ni", "Ni", "Ni", "Ni", "Ni", "Ni", "Ni", "Ni", "Ni", "Ni", "Ni", "Ni", "Ni", "Ni", "Ni", "Ni", "Ni", "Ni", "Ni", "Ni", "Ni", "Ni", "Ni", "Ni", "Ni"], "positions_angstrom": [[-6.354, -5.014, 5.717], [-6.354, 0.158, 5.717], [-3.177, -5.014, 5.717], [-3.177, 0.158, 5.717], [-3.177, -10.187, 5.717], [-6.354, -3.22, 5.5], [-6.354, 1.953, 5.5], [-3.178, -3.22, 5.5], [-3.178, 1.953, 5.5], [-3.178, -8.393, 5.5], [-4.766, -2.602, 6.298], [-4.766, 2.57, 6.298], [-1.59, -2.602, 6.298], [-4.766, -7.775, 6.298], [-7.942, -2.602, 6.298], [-4.765, -0.661, 6.34], [-7.942, -5.833, 6.34], [-1.589, -0.661, 6.34], [-4.765, -5.833, 6.34], [-7.942, -0.661, 6.34], [-4.764, -5.164, 8.232], [-4.764, 0.008, 8.232], [-1.588, -5.164, 8.232], [-1.588, 0.008, 8.232], [-7.941, -5.164, 8.232], [-4.764, -3.215, 8.232], [-4.764, 1.957, 8.232], [-1.588, -3.215, 8.232], [-4.764, -8.388, 8.232], [-7.941, -3.215, 8.232], [-6.352, -2.579, 9.096], [-6.352, 2.582, 9.112], [-3.173, -2.591, 9.117], [-6.354, -7.774, 9.117], [-3.177, -7.753, 9.107], [-6.352, -0.632, 9.121], [-6.363, 4.534, 9.139], [-3.17, -0.635, 9.152], [-6.353, -5.824, 9.108], [-3.177, -5.803, 9.155], [-6.361, -5.175, 10.961], [-6.342, -0.0, 11.0], [-3.164, -5.173, 11.054], [-3.178, 0.005, 11.04], [-6.371, 5.186, 11.004], [-6.353, -3.247, 10.915], [-6.348, 1.947, 10.954], [-3.151, -3.236, 10.956], [-3.189, 1.943, 10.963], [-3.19, -8.394, 10.94], [-4.774, -2.644, 11.839], [-4.78, 2.582, 11.901], [-1.566, -2.623, 11.903], [-4.769, -7.766, 11.864], [-7.923, -2.631, 11.853], [-4.767, -0.696, 11.86], [-7.952, -5.79, 11.858], [-1.598, -0.601, 12.055], [-4.798, -5.798, 11.931], [-7.904, -0.68, 11.911], [-11.96, 6.312, 13.968], [-8.775, 3.736, 13.869], [-7.989, 1.438, 14.032], [-7.273, -0.82, 13.758], [-11.181, 4.11, 13.753], [-10.356, 1.77, 13.996], [-9.566, -0.54, 13.983], [-8.815, -2.875, 14.036], [-7.953, -5.117, 13.657], [-12.759, 2.035, 13.91], [-11.834, -0.217, 13.728], [-11.176, -2.49, 14.153], [-7.256, 5.594, 13.702], [-6.398, 3.35, 14.023], [-10.359, 8.209, 14.084], [-9.591, 5.996, 14.027], [-11.653, 7.63, 15.989], [-8.429, 5.053, 15.929], [-7.67, 2.788, 15.969], [-6.875, 0.489, 15.939], [-10.852, 5.354, 15.941], [-10.029, 3.14, 15.896], [-9.259, 0.843, 15.978], [-8.434, -1.429, 15.939], [-7.648, -3.7, 15.921], [-12.41, 3.436, 15.848], [-11.635, 1.167, 15.917], [-10.816, -1.075, 15.98], [-10.048, -3.4, 15.98], [-6.03, 4.752, 15.891], [-13.173, -0.728, 15.906], [-9.276, 7.306, 16.028], [-4.958, 3.821, 17.936], [-8.134, 6.407, 17.936], [-7.34, 4.144, 17.936], [-6.546, 1.881, 17.936], [-10.516, 6.73, 17.936], [-9.722, 4.467, 17.936], [-8.928, 2.204, 17.936], [-8.134, -0.059, 17.936], [-7.34, -2.322, 17.936], [-12.104, 4.791, 17.936], [-11.31, 2.528, 17.936], [-10.516, 0.264, 17.936], [-9.722, -1.999, 17.936], [-8.928, -4.262, 17.936], [-12.898, 0.588, 17.936], [-12.104, -1.675, 17.936], [-11.84, 6.192, 19.937], [-8.663, 3.605, 19.937], [-7.869, 1.342, 19.937], [-7.075, -0.921, 19.937], [-11.046, 3.928, 19.937], [-10.251, 1.665, 19.937], [-9.457, -0.598, 19.937], [-8.663, -2.861, 19.937], [-7.869, -5.124, 19.937], [-12.634, 1.989, 19.937], [-11.84, -0.274, 19.937], [-11.046, -2.537, 19.937], [-7.075, 5.545, 19.937], [-6.281, 3.282, 19.937], [-10.251, 8.131, 19.937], [-9.457, 5.868, 19.937]]}, "structure_relaxed_by_DFT": {"cell_angstrom": [[-6.352, 5.173, 0.0], [-3.176, -10.345, 0.0], [0.0, 0.0, 25.437]], "elements": ["Ga", "Ga", "Ga", "Ga", "Ga", "N", "N", "N", "N", "N", "Ga", "Ga", "Ga", "Ga", "Ga", "N", "N", "N", "N", "N", "Ga", "Ga", "Ga", "Ga", "Ga", "N", "N", "N", "N", "N", "Ga", "Ga", "Ga", "Ga", "Ga", "N", "N", "N", "N", "N", "Ga", "Ga", "Ga", "Ga", "Ga", "N", "N", "N", "N", "N", "Ga", "Ga", "Ga", "Ga", "Ga", "N", "N", "N", "N", "N", "Ni", "Ni", "Ni", "Ni", "Ni", "Ni", "Ni", "Ni", "Ni", "Ni", "Ni", "Ni", "Ni", "Ni", "Ni", "Ni", "Ni", "Ni", "Ni", "Ni", "Ni", "Ni", "Ni", "Ni", "Ni", "Ni", "Ni", "Ni", "Ni", "Ni", "Ni", "Ni", "Ni", "Ni", "Ni", "Ni", "Ni", "Ni", "Ni", "Ni", "Ni", "Ni", "Ni", "Ni", "Ni", "Ni", "Ni", "Ni", "Ni", "Ni", "Ni", "Ni", "Ni", "Ni", "Ni", "Ni", "Ni", "Ni", "Ni", "Ni", "Ni", "Ni", "Ni", "Ni"], "positions_angstrom": [[-6.354, -5.014, 5.717], [-6.354, 0.158, 5.717], [-3.177, -5.014, 5.717], [-3.177, 0.158, 5.717], [-3.177, -10.187, 5.717], [-6.354, -3.22, 5.5], [-6.354, 1.953, 5.5], [-3.178, -3.22, 5.5], [-3.178, 1.953, 5.5], [-3.178, -8.393, 5.5], [-4.766, -2.602, 6.298], [-4.766, 2.57, 6.298], [-1.59, -2.602, 6.298], [-4.766, -7.775, 6.298], [-7.942, -2.602, 6.298], [-4.765, -0.661, 6.34], [-7.942, -5.833, 6.34], [-1.589, -0.661, 6.34], [-4.765, -5.833, 6.34], [-7.942, -0.661, 6.34], [-4.764, -5.164, 8.232], [-4.764, 0.008, 8.232], [-1.588, -5.164, 8.232], [-1.588, 0.008, 8.232], [-7.941, -5.164, 8.232], [-4.764, -3.215, 8.232], [-4.764, 1.957, 8.232], [-1.588, -3.215, 8.232], [-4.764, -8.388, 8.232], [-7.941, -3.215, 8.232], [-6.352, -2.582, 9.1], [-6.352, 2.578, 9.11], [-3.174, -2.592, 9.115], [-6.354, -7.775, 9.115], [-3.176, -7.759, 9.107], [-6.352, -0.635, 9.117], [-6.361, 4.53, 9.128], [-3.17, -0.638, 9.141], [-6.353, -5.824, 9.104], [-3.176, -5.808, 9.139], [-6.356, -5.183, 10.963], [-6.344, -0.009, 10.999], [-3.163, -5.182, 11.026], [-3.177, -0.006, 11.027], [-6.369, 5.169, 10.996], [-6.348, -3.252, 10.918], [-6.347, 1.939, 10.948], [-3.152, -3.242, 10.95], [-3.186, 1.934, 10.957], [-3.184, -8.411, 10.933], [-4.77, -2.635, 11.841], [-4.776, 2.583, 11.894], [-1.568, -2.627, 11.897], [-4.764, -7.764, 11.852], [-7.923, -2.634, 11.857], [-4.765, -0.694, 11.85], [-7.948, -5.799, 11.844], [-1.595, -0.615, 12.015], [-4.784, -5.811, 11.892], [-7.913, -0.687, 11.88], [-11.944, 6.294, 13.975], [-8.739, 3.73, 13.891], [-7.98, 1.433, 14.041], [-7.259, -0.837, 13.772], [-11.142, 4.086, 13.79], [-10.353, 1.761, 14.017], [-9.56, -0.546, 13.989], [-8.807, -2.876, 14.056], [-7.947, -5.113, 13.684], [-12.752, 2.028, 13.945], [-11.839, -0.232, 13.739], [-11.163, -2.502, 14.15], [-7.233, 5.6, 13.732], [-6.38, 3.33, 14.023], [-10.349, 8.198, 14.093], [-9.576, 5.991, 14.011], [-11.64, 7.628, 16.003], [-8.442, 5.054, 15.946], [-7.659, 2.788, 15.984], [-6.863, 0.496, 15.951], [-10.84, 5.359, 15.958], [-10.03, 3.125, 15.918], [-9.253, 0.84, 15.991], [-8.431, -1.424, 15.953], [-7.65, -3.706, 15.946], [-12.412, 3.436, 15.88], [-11.637, 1.159, 15.94], [-10.812, -1.082, 15.992], [-10.042, -3.399, 15.998], [-6.044, 4.739, 15.91], [-13.175, -0.74, 15.925], [-9.262, 7.3, 16.041], [-4.97, 3.83, 17.966], [-8.146, 6.416, 17.966], [-7.352, 4.153, 17.966], [-6.558, 1.89, 17.966], [-10.528, 6.739, 17.966], [-9.734, 4.476, 17.966], [-8.94, 2.213, 17.966], [-8.146, -0.05, 17.966], [-7.352, -2.313, 17.966], [-12.117, 4.8, 17.966], [-11.322, 2.537, 17.966], [-10.528, 0.274, 17.966], [-9.734, -1.99, 17.966], [-8.94, -4.253, 17.966], [-12.911, 0.597, 17.966], [-12.117, -1.666, 17.966], [-11.852, 6.201, 19.967], [-8.676, 3.614, 19.967], [-7.882, 1.351, 19.967], [-7.088, -0.912, 19.967], [-11.058, 3.938, 19.967], [-10.264, 1.674, 19.967], [-9.47, -0.588, 19.967], [-8.676, -2.852, 19.967], [-7.882, -5.115, 19.967], [-12.646, 1.998, 19.967], [-11.852, -0.265, 19.967], [-11.058, -2.528, 19.967], [-7.088, 5.554, 19.967], [-6.294, 3.291, 19.967], [-10.264, 8.14, 19.967], [-9.47, 5.877, 19.967]]}, "notes_on_the_results": {"warnings": ["By PET-MAD's energies of known phases, these two would react, by 0.04 eV an atom. This is their contact before any new phase has grown."]}, "run_times": ["search of a film's placings with PET-MAD (124 atoms): 83 s on 16 vCPUs (AMD EPYC).", "r²SCAN+rVV10 relaxation of a slab (124 atoms): 469 s on 60 vCPUs (Intel Xeon).", "r²SCAN+rVV10 relaxation of a slab, 4 runs (60 to 64 atoms): 60 to 1,839 s each on 16 vCPUs (Intel Xeon).", "r²SCAN+rVV10 levels of a slab (124 atoms): 441 s on 60 vCPUs (Intel Xeon)."]}